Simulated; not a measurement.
{"formula": "NbVCo2Sn2", "space_group": "Pm", "property": "Bader charges", "method": {"name": "r²SCAN, with Bader's analysis of the density", "program": "our DFT code", "known_error": "In our tests on over 100 crystals, our DFT code's and VASP's mean charges of an element differed by 0.01 e in the median, and by about 0.3 e at most, in perchlorates, where our DFT code's match a calculation with all the electrons."}, "notes": ["Sites are numbered by element in the order of the structure's list, and are given only where an element's atoms differ by 0.05 e or more.", "A Bader charge is not an oxidation state: in a salt it's usually smaller, and in an alloy it also counts how the atoms share the space.", "Our own script averages the atoms' charges, and gives any maximum of the density on a bond between two like atoms of a non-metal or metalloid to those atoms.", "The values leave out spin–orbit coupling.", "The remaining notes are on the crystal's structure and ground state.", "r²SCAN puts the magnetic metals Cr, Fe and Co too low in energy beside many of their compounds, so one that has been made can seem unstable, most of all where that element is among its competing phases.", "In an intermetallic compound, boride, carbide or silicide of a transition metal, the gap in r²SCAN can be too wide as well as too narrow."], "values": {"mean_charges_e": {"Nb": 1.13, "V": 1.05, "Co": -1.02, "Sn": -0.07}, "charges_of_unlike_sites_e": {"Sn1": -0.05, "Sn2": -0.09, "Sn3": -0.03, "Sn4": -0.06, "Sn5": -0.12, "Sn6": -0.05, "Sn7": -0.09, "Sn8": -0.07}, "mean_basin_volumes_Å3": {"Nb": 15.3, "V": 11.8, "Co": 15.6, "Sn": 20.9}}, "structure": {"cell": {"a": 8.271, "b": 4.14, "c": 12.409, "beta": 109.46}, "sites": [["Nb", "1a", 0, 0, 0], ["Nb", "1a", 0.2497, 0, 0.4989], ["Nb", "1a", 0.5015, 0, 0.0016], ["Nb", "1b", 0.1246, 0.5, 0.7487], ["V", "1a", 0.7507, 0, 0.5007], ["V", "1b", 0.376, 0.5, 0.2518], ["V", "1b", 0.6264, 0.5, 0.7509], ["V", "1b", 0.8758, 0.5, 0.2502], ["Co", "1a", 0.0577, 0, 0.6221], ["Co", "1a", 0.3161, 0, 0.1291], ["Co", "1a", 0.5656, 0, 0.6245], ["Co", "1a", 0.814, 0, 0.1296], ["Co", "1b", 0.1879, 0.5, 0.3724], ["Co", "1b", 0.441, 0.5, 0.8738], ["Co", "1b", 0.686, 0.5, 0.375], ["Co", "1b", 0.9334, 0.5, 0.8737], ["Sn", "1a", 0.1256, 0, 0.25], ["Sn", "1a", 0.3802, 0, 0.7489], ["Sn", "1a", 0.6275, 0, 0.2549], ["Sn", "1a", 0.8694, 0, 0.7475], ["Sn", "1b", 0.252, 0.5, 0.0032], ["Sn", "1b", 0.5055, 0.5, 0.5006], ["Sn", "1b", 0.7515, 0.5, 0.0026], ["Sn", "1b", 0.9931, 0.5, 0.4954]], "relaxed_in": "r²SCAN", "starting_structure": "a calculated one from the Open Quantum Materials Database"}, "ground_state": {"method": "r²SCAN", "program": "our DFT code", "energy_above_hull_meV_per_atom": 17, "magnetic_order": "none"}, "run_times": {"this_property": ["Our DFT code, r²SCAN single point with Bader charges (24 atoms, 120 k-points): 2.8 min on 16 vCPUs (Intel Xeon)."]}}